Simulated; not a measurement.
{"property": "binding of a point defect to a dislocation", "host": "SiC", "host_structure": "4H", "dislocation": "basal 90° Shockley partial", "burgers_vector": "1/3⟨1-100⟩, 1.78 Å long", "line": "⟨11-20⟩", "glide_plane": "(0001)", "core": "Si core", "form": "glide set, with the single-period reconstruction, which in r²SCAN lies 0.08 eV/Å above the lowest form found", "defect": "Ge in place of Si", "series": ["Substitutes for Si, and its vacancy, at the basal 90° Shockley partial (Si core; single period) in 4H-SiC, by defect", "Ge in place of Si at the dislocations of 4H-SiC, by dislocation"], "definition": "The defect's energy in the perfect crystal less that at its best place found at the core, each over the same cell without it, so that a positive value means attraction. The defect is defined by the atoms added and removed, and may take any shape. The main value has the Fermi level at the middle of each method's own gap, and on each side the charge that HSE06 makes stable there, among those found. The cores' own bands keep their filling.", "cell": "A periodic cell of 896 atoms, 12.3 Å long along the line, has two straight dislocations of opposite sign, joined by a ribbon of single Shockley stacking fault. Each lies 19 Å from the nearest other, and the cell was strained to cancel its mean stress, except along the line. The two cores are chemically unlike. One dislocation takes the defect.", "method": "Plane-wave PAW DFT in our DFT code, at 0 K, with no vibrations or spin–orbit coupling. Every run has a cutoff of 330 eV (the middle of its fade, and below the program's default for many elements) and Gaussian smearing of 0.01 eV. r²SCAN relaxed the structures, at its own lattice. The values in HSE06 and a dielectric-dependent r²SCAN hybrid (15.1% exact exchange, which is 1/ε∞ in r²SCAN) are single points on those. Each supercell's energy follows our DFT code's search for lower electronic states, magnetic ones included. The reference is a perfect supercell of 896 atoms with the same length along the line. Forces are under 0.02 eV/Å, at the k-point (¼, ¼, ¼). Charged cells have Kumagai and Oba's correction, with r²SCAN's static permittivity (a mean of 10.0), and the two cells are aligned by the potential at the atoms farthest from the cores. A charge counts only where our own test finds its carriers bound to the defect, and not spread through the cell or along a core. A carrier that only a hybrid's own relaxation would trap is missed.", "search": "At the core the learned potential PET-MAD made 57 relaxations, from unlike sites and from random leaps. At each charge of the main search another learned potential relaxed 33 starts. DFT relaxed 17 structures: the lowest of those and some sites picked for their strain or bonding, and at other charges its own lowest and some with a bond opened. The perfect crystal was searched likewise, with 6 in DFT.", "known_errors": "This kind of calculation missed its small check against measurements. In Si, r²SCAN binds neutral O 44% and neutral B 90% more strongly than measured, and neutral Au 53% more weakly, though measurements average over sites. A weaker check of sites, mostly against images of nitride alloys, passed with 9 of 10: in eight cases in GaN, AlN and diamond (four from one experiment) r²SCAN puts the solute on the observed side of the core, as its size alone would, and in GaN it picks the dislocation that gathers more Al, but not the one that gathers more Mg. Binding energies in other hosts, and the charge levels, are unchecked. In 15 repeats, a cell with 1.8 times the atoms changed r²SCAN's binding by 0.025 eV (3%) on average, and by up to 0.08 eV (20%) for a charged dopant in GaAs. In 5, a longer line changed it by 0.016 eV (1%) on average. In 29 random cases, two searches from different seeds, one twice as wide and neither with exchanges of atoms, gave main values within 0.05 eV in 25. For a vacancy and an interstitial in SiC they differed by 0.6 and 0.7 eV (19 and 66%). In 6 cases the energy at some charge differed by over 0.1 eV, so the other charges and the levels are less sure. On 67 bindings in 14 semiconductors, r²SCAN in VASP differed by 0.024 eV (2%) on average, and at most by 0.18 eV (43%), for Cu in InP. That leaves out five in which VASP ended in another spin state, and those in which it gave no value. In 58 tests of r²SCAN, PBEsol and RPBE on small cells, these settings gave forces within 0.5% of those at 600 eV with the default cores.", "charge": {"at_the_core": 0, "in_the_perfect_crystal": 0}, "binding_energy_eV": {"r²SCAN": 0.33, "HSE06": 0.3, "dielectric-dependent r²SCAN hybrid": 0.32}, "agreement": "All find attraction. They span 0.03 eV, or 9% of their mean size.", "by_charge": {"+2": {"r²SCAN at the core": "3 C + 1 Si at 1.92–2.40 Å, 0.0 μB, but not stable while the clean core is neutral, so the core itself may hold these carriers", "r²SCAN in the perfect crystal": "leaves holes in a band"}, "+1": {"r²SCAN at the core": "3 C + 1 Si at 1.92–2.40 Å, 1.0 μB, but not stable while the clean core is neutral, so the core itself may hold these carriers", "r²SCAN in the perfect crystal": "not calculated"}, "0": {"r²SCAN at the core": "3 C + 1 Si at 1.93–2.41 Å, 0.0 μB", "r²SCAN in the perfect crystal": "4 C at 1.95–1.96 Å, 0.0 μB", "binding_eV": {"r²SCAN": 0.33, "HSE06": 0.3}}, "−2": {"r²SCAN at the core": "leaves electrons in a band", "r²SCAN in the perfect crystal": "leaves electrons in a band"}}, "charge_levels": {"about": "Transitions between the charges that count, in eV above the perfect crystal's valence edge, so with no shallow, hydrogen-like ones. HSE06 has only the charges that r²SCAN makes stable in or near its gap, at the core or in the crystal. The core's are given only within the window in which the clean core stays neutral, as judged by the clean array's bands and by opening a bond to trap two carriers.", "r²SCAN": {"crystal's_gap": 2.61, "in_the_perfect_crystal": "none found", "window": [0.51, 2.07], "at_the_core": "none found", "binding_eV_with_the_Fermi_level_at_the_window's_ends": [0.33, 0.33]}, "HSE06": {"crystal's_gap": 3.14, "in_the_perfect_crystal": "none found", "window": [0.76, 2.61], "at_the_core": "none found", "binding_eV_with_the_Fermi_level_at_the_window's_ends": [0.3, 0.3]}}, "by_place": {"about": "r²SCAN's binding at each unlike place that it relaxed, with the charge 0 there and in the perfect crystal. The crystal has hexagonal and cubic sites, and the reference is the lower, so a place of the other sort includes their difference.", "columns": ["x from the core's middle (Å)", "y", "the clean site's volume (% over the crystal's)", "nearest atoms", "binding (eV)"], "rows": [[-1.1, 0.7, 13.2, "3 C + 1 Si at 1.93–2.41 Å", 0.33], [1.0, 0.7, 10.5, "3 C + 1 Si at 1.94–2.41 Å", 0.28], [-1.5, -1.9, 6.2, "4 C at 1.97–2.08 Å", 0.21], [-6.7, 10.6, 0.3, "4 C at 1.95 Å", -0.04, "between the dislocations"], [-2.2, 3.2, -5.6, "4 C at 1.92–1.93 Å", -0.26]]}, "structures_in_r²SCAN": {"about": "Of the main states. Atoms are given in Å from the guest, with z along the line, and at the core y normal to (0001). The crystal's nearest neighbours are 1.89 Å apart. A Löwdin charge depends on its basis, and suits only a comparison of the two places.", "clean_core": {"period_ang": 3.08, "in_6.16_ang_of_line": {"rings_of_3_4_5_or_7_atoms": {"5": 2, "7": 6}, "atoms_without_their_four_usual_neighbours": {"Si bonded to 3 C and 1 Si": 4}}, "shortest_and_longest_bonds_ang": {"Si–C": [1.84, 2.02], "Si–Si": [2.39, 2.39]}, "least_and_greatest_bond_angle_deg": [95, 134]}, "at_the_core": {"ang_from_the_core's_middle": 1.3, "side": "the extra half-plane's (compressed)", "clean_site's_Voronoi_volume_percent_over_the_crystal's": 13.2, "clean_site's_neighbours": {"C": 3, "Si": 1}, "electron's_potential_energy_at_the_clean_site_over_the_far_atoms'_eV": 0.25, "nearest_atoms": "3 C + 1 Si at 1.93–2.41 Å", "ang_off_its_site": 0.05, "host_atoms_that_moved_over_0.3_bonds": 0, "Lowdin_charge_e": 0.56, "moment_added_to_the_cell_muB": 0.0, "atoms": ["Ge 0.00 0.00 0.00", "C -0.84 -0.77 1.56", "C -0.24 1.92 -0.24", "C -0.86 -0.77 -1.63", "Si 2.21 0.03 0.95", "Si 1.50 2.51 -0.35", "Si -0.45 -2.61 1.35", "Si -2.62 -0.16 1.41", "Si -1.10 2.46 1.31", "Si 2.16 0.03 -2.14", "Si -0.05 0.02 -3.08", "C 2.97 -0.72 -0.56", "Si -0.05 0.02 3.11", "Si -2.63 -0.16 -1.68", "Si -0.45 -2.61 -1.75", "C 2.34 1.87 1.17", "Si -1.10 2.46 -1.78"]}, "in_the_perfect_crystal": {"nearest_atoms": "4 C at 1.95–1.96 Å", "ang_off_its_site": 0.0, "host_atoms_that_moved_over_0.3_bonds": 0, "Lowdin_charge_e": 0.89, "moment_added_to_the_cell_muB": 0.0, "relaxation_volume_from_the_cell's_pressure_ang3": 3.0, "atoms": ["Ge 0.00 0.00 0.00", "C -0.92 -0.66 -1.59", "C -0.92 -0.66 1.59", "C 1.84 -0.66 0.00", "C 0.00 1.96 0.00", "Si 0.00 0.00 3.09", "Si 0.00 0.00 -3.09", "Si -2.68 0.00 -1.55", "Si 2.68 0.00 1.54", "Si 2.68 0.00 -1.54", "Si -2.68 0.00 1.55", "Si -0.89 2.53 1.55", "Si -0.89 2.53 -1.55", "Si 1.78 2.53 0.00", "Si -0.89 -2.53 1.55", "Si -0.89 -2.53 -1.55", "Si 1.79 -2.53 0.00"]}}, "run_times": ["r²SCAN relaxation of the host alone in the dipole's cell, with a search for lower electronic states, in our DFT code (896 atoms): 529 s on 32 vCPUs (AMD EPYC).", "a search of a defect's sites and shapes, with the learned potential PET-MAD, 2 runs (896 atoms): 232 to 244 s each on 16 vCPUs (AMD EPYC, Intel Xeon).", "r²SCAN relaxation of the defect in the dipole's cell, with a search for lower electronic states, in our DFT code, 17 runs (896 atoms): 32 to 87 s each on one H100.", "relaxations with a learned potential, and not DFT, 7 runs (896 atoms): 5 to 15 s each on one shared H100.", "HSE06 single point of the defect in the dipole's cell, with a search for lower electronic states, in our DFT code, 4 runs (896 atoms): 60 to 65 s each on one H100.", "HSE06 single point of the host alone in the dipole's cell, with a search for lower electronic states, in our DFT code (896 atoms): 61 s on one H200.", "r²SCAN relaxation of carriers that the clean core traps, in the dipole's cell, with a search for lower electronic states, in our DFT code, 2 runs (896 atoms): 951 to 1,239 s each on 32 vCPUs (AMD EPYC).", "HSE06 single point of carriers that the clean core traps, in the dipole's cell, with a search for lower electronic states, in our DFT code (896 atoms): 58 s on one H100.", "dielectric-dependent r²SCAN hybrid single point of the defect in the dipole's cell, with a search for lower electronic states, in our DFT code (896 atoms): 85 s on one H100.", "dielectric-dependent r²SCAN hybrid single point of the host alone in the dipole's cell, with a search for lower electronic states, in our DFT code (896 atoms): 83 s on one H100.", "r²SCAN relaxation of the host alone in the perfect supercell, with a search for lower electronic states, in our DFT code (896 atoms): 455 s on 32 vCPUs (AMD EPYC).", "r²SCAN relaxation of the defect in the perfect supercell, with a search for lower electronic states, in our DFT code, 6 runs (896 atoms): 31 to 39 s each on one H100.", "HSE06 single point of the defect in the perfect supercell, with a search for lower electronic states, in our DFT code (896 atoms): 63 s on one H100.", "HSE06 single point of the host alone in the perfect supercell, with a search for lower electronic states, in our DFT code (896 atoms): 61 s on one H200.", "dielectric-dependent r²SCAN hybrid single point of the defect in the perfect supercell, with a search for lower electronic states, in our DFT code (896 atoms): 87 s on one H100.", "dielectric-dependent r²SCAN hybrid single point of the host alone in the perfect supercell, with a search for lower electronic states, in our DFT code (896 atoms): 88 s on one H100."]}